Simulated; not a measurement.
{"formula": "Zn3Ni5Fe16O32", "space_group": "P1", "property": "magnetic ground state among collinear orders", "method": {"name": "r²SCAN+U (U = 2.4 eV on Ni and 2.5 eV on Fe)", "program": "dft", "known_error": "On oxides and halides with a U in our tests, it told rightly whether a magnet has a net moment or is an antiferromagnet in 158 of 184, missed measured ordered moments by 0.3 μB on average, and gave an order to 10 of 11 that really have none. Its competing phases and elements may have used any of our builds. Put on one zero, their energies agreed within 0.13 meV per atom in nine of ten, but about one magnetic run in fifty ended in another state."}, "notes": ["The moments are spins alone, and a site's is that within a sphere whose radius is about 0.4 of its atom's shortest bond.", "A label such as Ni1 counts that element's sites, in the structure's order.", "In our tests on oxides, the gap in r²SCAN with a U missed measured ones by 0.5 eV on average, and was about as often too wide as too narrow."], "caution": "Some of these results are doubtful; see the notes after them.", "structure": {"cell": {"a": 8.396, "b": 8.388, "c": 8.404, "alpha": 90.12, "beta": 90.35, "gamma": 90.05}, "sites": [["Zn", "1a", -0.0007, -0.0003, 0.001], ["Zn", "1a", 0.2446, 0.2559, 0.7571], ["Zn", "1a", 0.491, 0.0007, 0.5057], ["Ni", "1a", 0.1199, 0.3773, 0.1283], ["Ni", "1a", 0.1225, 0.8774, 0.6311], ["Ni", "1a", 0.3683, 0.8772, 0.8778], ["Ni", "1a", 0.3699, 0.3781, 0.3779], ["Ni", "1a", 0.8717, 0.3768, 0.8799], ["Fe", "1a", 0.1214, 0.6267, 0.8788], ["Fe", "1a", 0.1275, 0.1321, 0.3812], ["Fe", "1a", 0.2453, 0.7566, 0.2539], ["Fe", "1a", 0.3631, 0.1316, 0.1263], ["Fe", "1a", 0.3664, 0.6306, 0.6289], ["Fe", "1a", 0.4928, 0.4981, 0.0021], ["Fe", "1a", 0.617, 0.3746, 0.6289], ["Fe", "1a", 0.6176, 0.6262, 0.3784], ["Fe", "1a", 0.6192, 0.127, 0.877], ["Fe", "1a", 0.619, 0.8775, 0.1283], ["Fe", "1a", 0.7471, 0.252, 0.2544], ["Fe", "1a", 0.7464, 0.7554, 0.7544], ["Fe", "1a", 0.8731, 0.878, 0.3795], ["Fe", "1a", 0.8734, 0.6229, 0.1267], ["Fe", "1a", 0.8769, 0.1283, 0.6367], ["Fe", "1a", 0.9963, 0.498, 0.5044], ["O", "1a", 0.1097, 0.1217, 0.6174], ["O", "1a", 0.1103, 0.3926, 0.8887], ["O", "1a", 0.1119, 0.6269, 0.1248], ["O", "1a", 0.1112, 0.8843, 0.3813], ["O", "1a", 0.1234, 0.3706, 0.3748], ["O", "1a", 0.1264, 0.6272, 0.6345], ["O", "1a", 0.1278, 0.8605, 0.871], ["O", "1a", 0.1291, 0.1337, 0.1418], ["O", "1a", 0.3623, 0.1351, 0.3662], ["O", "1a", 0.3646, 0.8618, 0.6367], ["O", "1a", 0.3646, 0.6278, 0.8717], ["O", "1a", 0.3682, 0.3705, 0.1334], ["O", "1a", 0.3791, 0.6269, 0.3839], ["O", "1a", 0.3807, 0.884, 0.1278], ["O", "1a", 0.3838, 0.1208, 0.8911], ["O", "1a", 0.3841, 0.3913, 0.6203], ["O", "1a", 0.6163, 0.1194, 0.1236], ["O", "1a", 0.6172, 0.6215, 0.6209], ["O", "1a", 0.6195, 0.8832, 0.8884], ["O", "1a", 0.6205, 0.3865, 0.3852], ["O", "1a", 0.6236, 0.3707, 0.8706], ["O", "1a", 0.6254, 0.6315, 0.135], ["O", "1a", 0.6319, 0.1377, 0.6378], ["O", "1a", 0.632, 0.8646, 0.3682], ["O", "1a", 0.858, 0.1331, 0.87], ["O", "1a", 0.8584, 0.8639, 0.1408], ["O", "1a", 0.8612, 0.3706, 0.6307], ["O", "1a", 0.864, 0.6326, 0.3731], ["O", "1a", 0.8704, 0.3871, 0.1277], ["O", "1a", 0.8709, 0.8842, 0.6195], ["O", "1a", 0.8743, 0.626, 0.8876], ["O", "1a", 0.8758, 0.1189, 0.3856]], "relaxed_in": "r²SCAN+U (U = 2.4 eV on Ni and 2.5 eV on Fe)", "starting_structure": "a calculated one from the Open Quantum Materials Database"}, "values": {"magnetic_order": "ferrimagnetic", "kind_of_order_is_decided_in_this_method": true, "net_moment_μB_per_formula_unit": 40.0, "magnetisation_T": 0.79, "site_moments_μB": {"Ni1": 1.66, "Ni2": 1.67, "Ni3": 1.67, "Ni4": 1.66, "Ni5": 1.66, "Fe1": 3.94, "Fe2": 3.96, "Fe3": -3.74, "Fe4": 3.95, "Fe5": 3.92, "Fe6": -3.7, "Fe7": 3.94, "Fe8": 3.96, "Fe9": 3.96, "Fe10": 3.97, "Fe11": -3.72, "Fe12": -3.73, "Fe13": 3.97, "Fe14": 3.94, "Fe15": 3.94, "Fe16": -3.7, "O1": 0.27, "O2": 0.21, "O3": 0.09, "O4": 0.07, "O6": 0.08, "O7": 0.21, "O8": 0.28, "O9": 0.27, "O10": 0.23, "O11": 0.07, "O13": 0.1, "O14": 0.07, "O15": 0.26, "O16": 0.26, "O17": 0.11, "O18": 0.13, "O19": 0.07, "O20": 0.09, "O21": 0.09, "O22": 0.15, "O23": 0.31, "O24": 0.31, "O25": 0.28, "O26": 0.31, "O27": 0.08, "O28": 0.14, "O30": 0.07, "O31": 0.08, "O32": 0.11}, "list_of_orders": [{"order": "the ground state's order (spins opposed in none of the Fe2–Ni4 pairs at 2.91 Å, none of the Fe4–Ni1 pairs at 2.91 Å, none of the Fe15–Ni5 pairs at 2.92 Å, none of the Ni2–Ni3 pairs at 2.92 Å and all of the Fe16–Fe2 pairs at 3.44 Å)", "energy_meV_per_magnetic_atom": -155}, {"order": "spins opposed in none of the Fe2–Ni4 pairs at 2.91 Å, all of the Fe4–Ni1 pairs at 2.91 Å, none of the Fe15–Ni5 pairs at 2.92 Å, none of the Ni2–Ni3 pairs at 2.92 Å and all of the Fe16–Fe2 pairs at 3.44 Å", "energy_meV_per_magnetic_atom": -113}, {"order": "spins opposed in all of the Fe2–Ni4 pairs at 2.91 Å, all of the Fe4–Ni1 pairs at 2.91 Å, none of the Fe15–Ni5 pairs at 2.92 Å, none of the Ni2–Ni3 pairs at 2.92 Å and all of the Fe16–Fe2 pairs at 3.44 Å", "energy_meV_per_magnetic_atom": -101}, {"order": "Fe opposed to Ni (spins opposed in all of the Fe2–Ni4 pairs at 2.91 Å, all of the Fe4–Ni1 pairs at 2.91 Å, all of the Fe15–Ni5 pairs at 2.92 Å, none of the Ni2–Ni3 pairs at 2.92 Å and none of the Fe16–Fe2 pairs at 3.44 Å)", "energy_meV_per_magnetic_atom": -31}, {"order": "parallel spins", "energy_meV_per_magnetic_atom": 0}]}, "ground_state": {"method": "r²SCAN+U", "program": "dft", "energy_above_hull_meV_per_atom": 9}, "notes_on_the_results": {"notes": ["By their coarse meshes of k-points, the list's energies can be several meV off.", "Spins are parallel out to 3.03 Å, and opposed in all of the Fe16–Fe2 pairs at 3.42 Å and in all of the Fe4–Fe6 pairs at 3.43 Å.", "This is the lowest state found from 49 collinear starts. The list's distances and energies, per Ni or Fe atom, are from rougher runs with fewer k-points, on the structure relaxed from parallel spins. With the two compared states relaxed and with the full k-points, this state lies 160 meV per Ni or Fe atom below parallel spins. The list leaves out further states, from −98 up."]}}